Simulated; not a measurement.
{"formula": "ZnAl2O4", "space_group": "Fd-3m", "property": "infrared spectrum", "method": {"name": "r²SCAN, from the harmonic vibrations at Γ and the Born charges", "program": "dft", "known_error": "In our tests of r²SCAN on 200 measured infrared and Raman lines of 41 crystals, half of the frequencies were within 1.6% and nine in ten within 7%, soft ones worst, but no intensity was compared with a measurement."}, "notes": ["By symmetry, the optical modes are A1g + Eg + 3T2g, seen in Raman spectra alone; 4T1u, seen in infrared spectra alone; and 2A2u + 2Eu + T1g + 2T2u, seen in neither.", "The lines are at their harmonic, transverse frequencies. Stability away from Γ wasn't calculated. Only some are described one by one, mostly the strongest. Intensities are areas, averaged over directions and for a mole of the formula as it's written. A relative one has the largest as 100, and is null where symmetry forbids the line. Only the main shares of the kinetic energy are given. A line with no motion named may still stretch bonds.", "The remaining notes are on the crystal's structure and ground state.", "The gap in r²SCAN is typically 20 to 30% too narrow, by our tests."], "values": {"infrared_active_lines": 4, "strongest_line_cm-1": 483, "its_intensity_km_per_mol": 3028, "total_intensity_km_per_mol": 4932, "highest_polar_longitudinal_frequency_cm-1": 830, "lines": [{"frequency_cm-1": 193, "symmetry": "T2g", "relative_intensity": null, "raman_active": true, "kinetic_energy": "Zn 94%"}, {"frequency_cm-1": 220, "symmetry": "T1u", "relative_intensity": 5, "raman_active": false, "kinetic_energy": "Zn 56%, O 22%, Al 22%"}, {"frequency_cm-1": 483, "symmetry": "T1u", "relative_intensity": 100, "raman_active": false, "kinetic_energy": "Al 62%, O 35%", "motion": "stretches Al–O"}, {"frequency_cm-1": 549, "symmetry": "T1u", "relative_intensity": 26, "raman_active": false, "kinetic_energy": "O 51%, Al 44%"}, {"frequency_cm-1": 657, "symmetry": "T1u", "relative_intensity": 32, "raman_active": false, "kinetic_energy": "O 57%, Al 43%", "motion": "stretches Al–O"}, {"frequency_cm-1": 781, "symmetry": "A1g", "relative_intensity": null, "raman_active": true, "kinetic_energy": "O 100%", "motion": "stretches Zn–O and Al–O"}], "all_absorbing_lines_cm-1": [220, 483, 549, 657], "their_relative_intensities": [5, 100, 26, 32]}, "structure": {"origin_choice": 2, "cell": {"a": 8.079}, "sites": [["Zn", "8a", 0.125, 0.125, 0.125], ["Al", "16d", 0.5, 0.5, 0.5], ["O", "32e", 0.2641, 0.2641, 0.2641]], "relaxed_in": "r²SCAN", "starting_structure": "a measured one from the Crystallography Open Database"}, "measured": ["The measured highest Raman-active phonon that isn't an LO mode is 758 cm⁻¹, by Raman scattering, on a single crystal (quoted by Mohaček-Grošev et al., Journal of Alloys and Compounds, 2017).", "A measured frequency includes anharmonicity, which a harmonic one leaves out, and a mode that the measurement doesn't see can lie higher."], "ground_state": {"method": "r²SCAN", "program": "dft", "energy_above_hull_meV_per_atom": 0, "magnetic_order": "none"}, "notes_on_the_results": {"notes": ["The Born charges, as means over directions and each element's atoms, are 2.09 for Zn, 2.91 for Al and −1.98 for O. A flat surface's strongest phonon polariton, at which the permittivity is −1, lies at 778 cm⁻¹."]}, "run_times": {"this_property": ["r²SCAN DFPT Γ-point phonons, permittivity and Born charges with their ground state (14 atoms, 4×4×4 k-mesh, 4×4×4 k-mesh for the field's response in a reduced basis): 3.4 min on 4 vCPUs (AMD EPYC)."]}}